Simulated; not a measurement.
{"formula": "NaBS2", "space_group": "R-3c", "property": "point defect", "of": {"defect": "interstitial S"}, "method": {"name": "HSE06 supercell at one k-point, with the atoms held where r²SCAN left them after a search in PBEsol, and corrected for its size", "program": "VASP 6.6.1, with our DFT code for the band gap and the permittivities, and pydefect 0.10.1 for the correction"}, "notes": ["Charges from +2 to −2 were calculated, in a supercell of 48 atoms whose images lie 10.0 Å apart. There, at one mean-value k-point, away from Γ, VASP relaxed 16 defect structures with PBEsol, and then, with r²SCAN, the best at each charge that the defect held. A relaxation stops, often at its first step in the second functional, once it is predicted to gain under 4 meV more in the first or 8 meV in the second, and that gain is counted. One that runs out of steps may have up to 50 meV left. The size correction (after Kumagai and Oba) uses a static permittivity of 7.4 to 9.5 by axis.", "VASP then ran HSE06 on six of the defect's structures and on the perfect cell, with the atoms held. Those are the states that were stable in r²SCAN or might become so, and the hybrid hasn't tested any other charge. The valence-band top is the perfect cell's highest level, moved by r²SCAN's step from its k-point to the true top, and the gap of 3.5 eV is HSE06's by our DFT code.", "Only its likeliest places were calculated, so a lower one may have been missed. Only the nearest neighbours are listed, so longer bonds may be left out.", "The remaining notes are on the crystal's structure and ground state.", "The gap in r²SCAN is typically 20 to 30% too narrow, by our tests."], "caution": "Some of these results are doubtful; see the notes after them.", "structure": {"cell": {"a": 15.09, "c": 7.475}, "sites": [["Na", "18e", 0.4624, 0, 0.25], ["B", "18e", 0.1182, 0, 0.25], ["S", "18e", 0.2354, 0, 0.25], ["S", "18e", 0.8764, 0, 0.25]], "relaxed_in": "r²SCAN", "starting_structure": "a measured one from the Crystallography Open Database"}, "values": {"host_band_gap_eV": 3.5, "stable_charges": [2, 0, -2], "further_charges_may_be_stable": true, "transition_levels": [{"charges": "+2/0", "above_valence_band_eV": 0.46, "below_conduction_band_eV": 3.04}, {"charges": "0/-2", "above_valence_band_eV": 1.88, "below_conduction_band_eV": 1.61}]}, "ground_state": {"method": "r²SCAN", "program": "our DFT code", "energy_above_hull_meV_per_atom": 3, "magnetic_order": "none"}, "notes_on_the_results": {"notes": ["As the Fermi level rises through the gap, the defect's charge goes from +2 to 0, then −2. (+2/0) lies 0.46 eV above the valence-band top and 3.04 eV below the conduction-band bottom. It takes more than one electron at once, but there the charge +1 lies 0.02 eV higher, so near that a negative U isn't shown. (0/−2) lies 1.88 eV above the valence-band top and 1.61 eV below the conduction-band bottom. It takes more than one electron at once (negative U), and there the charge −1 lies 0.61 eV higher.", "Counting from the valence-band top, the study from r²SCAN's energies, in the same gap, has (+2/+1) at 0.34 eV; (+1/0) at 0.54 eV; (0/−2) at 1.98 eV.", "At a charge of −2, it has 3 B at 1.97 to 2.02 Å, and one S atom has moved 1.2 Å away from it. At a charge of 0, it has 1 S at 2.02 Å. At a charge of +2, it has 2 S at 2.04 to 2.13 Å, and one S atom has moved 0.9 Å off its site.", "HSE06 often makes so wide a gap too narrow, by a few tenths of an eV or, in the widest, by over 2 eV, so levels may lie further from one edge or both than is given, and one just inside the true gap may be missed."], "on_the_method": {"known_error": "This sort of defect wasn't checked systematically, but donors' levels deeper than 0.1 eV were 0.3 eV from measured ones on average, and anion vacancies' 0.5 eV."}}, "run_times": {"this_property": ["Our DFT code, r²SCAN single point (24 atoms, 3×3×3 k-mesh): 10 s on 4 vCPUs (Intel Xeon).", "Our DFT code, HSE06 single point with band energies (24 atoms, 3×3×3 k-mesh, bands at 2 k-points): 94 s on 16 vCPUs (Intel Xeon).", "Our DFT code, r²SCAN single point with band energies (24 atoms, 54 k-points, bands at 4 k-points): 15 s on 4 vCPUs (Intel Xeon).", "Our DFT code, r²SCAN DFPT Γ-point phonons, permittivity and Born charges with their ground state (24 atoms, 32 k-points, further k-points of its own for the field's response): 1.8 min on 16 vCPUs (Intel Xeon).", "pydefect, finite-size charge corrections, 29 runs: 3 to 7 s each on 4 vCPUs (AMD EPYC), summing to 1.8 min.", "Its runs, timed or not, include those on the perfect crystal, and the semilocal search for the defect's structures."]}}